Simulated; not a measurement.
{"formula": "Mg2SeS", "space_group": "R-3m", "property": "electric field gradients and quadrupole couplings", "method": {"name": "r²SCAN", "program": "dft", "known_error": "In our tests on 74 crystals, 83 quadrupole couplings of various elements lay typically 10% from the measured ones, and within 25% four times in five, though small ones can be far off."}, "notes": ["The gradients are for atoms at rest. Vzz is the tensor's principal value of largest size. A coupling is the size of eQVzz/h, for the isotope's tabulated quadrupole moment Q (Stone, IAEA, INDC(NDS)-0833, 2021).", "The remaining notes are on the crystal's structure and ground state.", "The gap in r²SCAN is typically 20 to 30% too narrow, by our tests."], "values": {"sites": {"Mg": {"Vzz_1e21_V_per_m2": 0.006, "asymmetry": 0.0, "Vzz_axis": "along c", "isotope": "25Mg", "quadrupole_coupling_size_MHz": 0.027, "highest_NQR_line_MHz": 0.008}, "Se": {"Vzz_1e21_V_per_m2": 3.03, "asymmetry": 0.0}, "S": {"Vzz_1e21_V_per_m2": -1.34, "asymmetry": 0.0, "isotope": "33S", "quadrupole_coupling_size_MHz": 2.25, "highest_NQR_line_MHz": 1.12}}}, "structure": {"cell": {"a": 3.775, "c": 18.5}, "sites": [["Mg", "6c", 0, 0, 0.2468], ["Se", "3a", 0, 0, 0], ["S", "3b", 0, 0, 0.5]], "relaxed_in": "r²SCAN", "starting_structure": "a calculated one from the Alexandria database"}, "ground_state": {"method": "r²SCAN", "program": "dft", "energy_above_hull_meV_per_atom": 19, "magnetic_order": "none"}, "run_times": {"this_property": ["r²SCAN single point with electric field gradients (4 atoms, 500 k-points): 4 s on 4 vCPUs (AMD EPYC)."]}}